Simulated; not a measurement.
{"formula": "MnTiO3", "space_group": "R-3", "property": "the optical frequencies, with the atoms that move in each", "method": {"name": "lattice dynamics at Γ, starting from the crystal as relaxed in vdW-DF-cx", "program": "VASP 6.6.1", "run_in": "vdW-DF-cx", "as_run": ["VASP calculated the vibrations at Γ from displacements in vdW-DF-cx, for the relaxed crystal, in its magnetic order."], "in_general": "The harmonic frequencies at the zone centre of the primitive cell are calculated in the ground state's own method and magnetic order, for a metal or an insulator. They leave out the longitudinal shift, anharmonicity and the rest of the zone, so they can't show that a crystal is stable. Against 15 or more crystals' measurements, r²SCAN's and HSE06's highest frequency was typically 2 or 3% off, more if soft. Our DFT code gives the force constants, or VASP the forces on displaced atoms, from which our own scripts take them. The scripts impose the crystal's symmetry and the acoustic sum rule, and find the modes."}, "notes": ["VASP calculated the vibrations at Γ from displacements in vdW-DF-cx, for the relaxed crystal, in its magnetic order."], "values": {"lowest_optical_vibration_at_Γ_in_cm⁻¹": 159, "highest_vibration_at_Γ_without_the_longitudinal_shift_in_cm⁻¹": 632}, "structure": {"cell": {"a": 5.094, "c": 14.118}, "sites": [["Mn", "6c", 0, 0, 0.1428], ["Ti", "6c", 0, 0, 0.3529], ["O", "18f", 0.0162, 0.3715, 0.9214]], "relaxed_in": "vdW-DF-cx", "starting_structure": "a measured one from the Crystallography Open Database"}, "notes_on_the_results": {"notes": ["Optical vibrations at Γ in cm⁻¹, each with the element that has the largest share of its kinetic energy: 159 (89% Mn), 183 (×2, 91% Mn), 208 (×2, 57% Mn), 213 (51% Mn), 230 (88% Ti), 253 (×2, 94% O), 281 (×2, 74% O), 322 (×2, 55% Ti), 350 (70% O), 352 (98% O), 393 (×2, 92% O), 445 (×2, 73% O), 459 (57% O), 462 (98% O), 496 (×2, 86% O), 577 (×2, 86% O), 611 (99% O), 632 (95% O). In a polar crystal these are the transverse frequencies.", "Each element's frequency in cm⁻¹, if one of its atoms moved in every primitive cell, all in step, with the other atoms held, as a root mean square over sites and directions: Mn 191, Ti 326 and O 423. The root mean square of all the frequencies at Γ, with the three acoustic ones as zero, is 369 cm⁻¹."]}, "run_times": {"this_calculation": ["VASP, vdW-DF-cx forces in one displaced cell for Γ phonons, 10 runs (10 atoms, 6×6×6 k-mesh, spin-polarised): 5.2 to 7.4 min each on 16 vCPUs, summing to 63 min."]}}